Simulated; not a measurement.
{"formula": "TiV4Cr", "space_group": "P4/mmm", "property": "plasma frequency and Fermi velocity", "method": {"name": "r²SCAN", "program": "The DFT code and BoltzTraP2 26.3.1", "known_error": "In our tests on 28 metals, its plasma frequencies missed the measured ones by 13% in the median and were mostly too high, most of all in the magnets Fe and FeSn, at 1.7 and 2.6 times the measured."}, "notes": ["BoltzTraP2 interpolated the bands from 2646 irreducible k-points. The sums over the Fermi surface are at 300 K, without spin–orbit coupling. The plasma frequency is Drude's, unscreened. All electrons are taken to have one mean free path λ, which isn't calculated. Correlations that make electrons heavier are left out.", "These are the figures of the magnetic order that is given, and can change much with that order.", "The remaining notes are on the crystal's structure and ground state.", "r²SCAN puts the magnetic metals Cr, Fe and Co too low in energy beside many of their compounds, so one that has been made can seem unstable, most of all where that element is among its competing phases.", "r²SCAN can give a metal moments that are too large, or that the real one lacks, and can choose the wrong order.", "r²SCAN's large moments on V made several metals' volumes over 5% too large in our tests."], "caution": "The crystal's structure or ground state is in some doubt; see the notes after the results.", "structure": {"cell": {"a": 3.016, "c": 9.298}, "sites": [["Ti", "1a", 0, 0, 0], ["V", "2g", 0, 0, 0.3494], ["V", "2h", 0.5, 0.5, 0.181], ["Cr", "1d", 0.5, 0.5, 0.5]], "relaxed_in": "r²SCAN", "starting_structure": "a calculated one from the Alexandria database"}, "values": {"plasma_frequency_eV": 3.66, "rms_fermi_velocity_1e5_m_per_s": 2.7, "resistivity_times_mean_free_path_1e-16_ohm_m2": 11.1, "lowest_plasma_frequency_eV": 2.66, "highest_plasma_frequency_eV": 4.08, "resistivity_times_mean_free_path_along_best_axis_1e-16_ohm_m2": 9.12, "resistivity_times_mean_free_path_along_worst_axis_1e-16_ohm_m2": 20.1, "spin_polarisation_of_current_percent": 4}, "ground_state": {"method": "r²SCAN", "program": "dft", "energy_above_hull_meV_per_atom": 35, "magnetic_order": "ferrimagnetic", "kind_of_order_is_decided_in_this_method": false}, "notes_on_the_results": {"notes": ["The plasma frequency is 4.08 eV in the ab plane and 2.66 along c, with a root mean square of 3.66.", "The resistivity times λ is 9.12 × 10⁻¹⁶ Ω m² in the ab plane and 20.1 along c, with a harmonic mean of 11.1.", "The mean plasma frequency is 2.64 eV for the majority spin and 2.54 eV for the minority spin, which add in squares. In these sums the two spins have 0.58 and 0.42 states per eV and atom, with root-mean-square velocities of 2.55 and 2.88 × 10⁵ m/s. With one relaxation time, the current's spin polarisation is 4%, in favour of the majority spin.", "The remaining notes are on the crystal's structure and ground state.", "The crystal's relaxation began in space group C2/m with 6 atoms in the primitive cell, and ended within 0.03 Å of the higher symmetry of space group P4/mmm.", "The magnetic order is undecided, since the lowest states are too close to rank with confidence."]}, "run_times": {"this_property": ["r²SCAN single point with band energies, 12 runs (12 atoms, 512 k-points, spin-polarised): from 43 s (bands at 121 k-points) to 1.9 min (bands at 530 k-points) on 16 vCPUs, summing to 14 min.", "BoltzTraP2, band interpolation and Boltzmann transport, 4 runs (12 atoms, 23 bands): from 6 s (121 irreducible k-points) to 42 s (2,646 irreducible k-points) on 4 vCPUs (AMD EPYC), summing to 67 s.", "Together these used 3.9 vCPU-hours."]}}